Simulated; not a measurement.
{"material": "amorphous SiO₂/largely crystalline HfO₂ with an oxide layer of 75% Te and 25% Zr", "family": "dipole layers between amorphous silica and largely crystalline hafnia", "design": {"dopant": "Te", "codopant": "Zr", "share": 25}, "added_cations_1e14_per_cm2": {"Te": 5.44, "Zr": 1.81}, "method": "Learned potentials made this structure. NEP89 quenched the two films, and PET-MAD relaxed them, and then, with every mass set to 25 u, melted the middle of the stack at 5000 K, held it at 3200 K for 4.5 ps, cooled it to 1400 K in 9 ps and then to 100 K, and relaxed it. r²SCAN at 500 eV (PAW, Γ point, dipole correction) then relaxed it for up to 12 steps, towards 0.12 eV/Å. Atoms tagged 0 stayed where the potentials put them, and those tagged 2 moved as one body. The undoped stacks' and crystalline oxides' values were calculated beforehand in the DFT code, with the same PAW files. A threshold shift is the vacuum step of a blank, which is the same stack with a layer of HfO₂, less this stack's.", "check_against_measurements": "This method missed its check: for six elements, differences between mean shifts were 0.32 V off, where 0.25 was allowed and predicting no change gives 0.44. That supports a large change's direction, and not its size. The other quantities are unchecked. No measured shift was compared for Te. No measured shift was compared for Zr.", "limits": "There is no silicon channel, gate metal or fixed charge, and the layer was put at the interface by hand. The potentials have no explicit long-range electrostatics. PET-MAD's energies favour large dipoles more than r²SCAN's do, so it probably exaggerates differences between layers. The slab's free faces can set its gap. The melt's height is fixed by an assumed volume for each oxide, which the added thickness mostly repeats.", "note": "This is one small glass. Its step scatters from glass to glass by 0.6 to 1.2 V, depending on the layer, so only the mean of many is a prediction. A state's shares are as the DFT code divides it among the atoms, and another division would give other shares.", "zero_of_the_shifts": "The blank only adds HfO₂ to HfO₂, which should shift nothing, yet its vacuum step lies 0.26 ± 0.05 V from that of the stack with no layer, for an unknown cause. So the zero of these shifts is unsure by about that much, and those from the blank were mostly more negative than the measured ones.", "threshold_shift_of_all_cells_V": {"mean": -0.697, "standard_error": 0.067, "cells": 126, "mean_from_the_stack_with_no_layer": -0.439}, "r2SCAN": {"vacuum_step_hafnia_less_silica_eV": -1.2, "slab_gap_eV": 3.328, "highest_filled_state_shares": {"Si": 0.0, "O": 0.95, "Hf": 0.04, "Te": 0.0, "Zr": 0.0}, "lowest_empty_state_shares": {"Si": 0.01, "O": 0.49, "Hf": 0.06, "Te": 0.44, "Zr": 0.01}, "threshold_shift_V": -0.822, "largest_force_left_eV_per_angstrom": 0.109, "dopants": {"Te": {"effective_coordination_number": 3.64, "oxygen_bond_angstrom": 1.963, "share_of_its_oxygens_on_Si": 0.2, "share_of_its_oxygens_on_Hf": 0.7}, "Zr": {"effective_coordination_number": 5.08, "oxygen_bond_angstrom": 2.065, "share_of_its_oxygens_on_Si": 0.45, "share_of_its_oxygens_on_Hf": 0.55}}, "Si_O_Si_bridges": 42, "oxygens_on_one_Si": 12, "O_O_bonds": 0}, "structure_from_the_learned_potentials": {"cell_angstrom": [10.5, 10.5, 30.0], "elements": "Si O Si O Si O Si Si O O O Si O Si O O O Si O O O O Si O Si O O O O Si O O O O O O Si Si Si Si Si O O O O O Si O O O O O O O O O Si O O O Si Si O O O Si O Si O O Si Si O O Hf Hf O O Hf O Hf O O O O Hf Hf O Hf O Hf O O Hf O O O O O Hf O Hf O O O O Hf O O O O Hf O O Hf O O Hf Hf O O Hf O Hf Hf O Hf O O O Hf O O O Hf O O O O O O Hf Hf O O O O O O Te O O O Zr Te O Te O O Te O O O Zr Te O O Te", "tags": "010100001111110111111101100110010010111010000111100000100001010011010010121221122121122112221112211121211111221211112211122212121221221222121222111111111111111111111111", "positions_angstrom": [[3.743, 9.258, 7.374], [5.899, 4.023, 10.357], [0.996, 9.025, 6.532], [4.217, 2.357, 11.302], [5.669, 6.847, 7.54], [3.729, 0.395, 7.587], [1.188, 6.043, 6.213], [9.689, 3.949, 5.982], [10.018, 2.083, 13.04], [2.175, 6.863, 15.462], [7.807, 0.793, 13.458], [8.686, 1.645, 9.382], [1.105, 7.818, 10.485], [1.821, 4.5, 10.843], [6.398, 7.084, 8.965], [7.796, 5.549, 14.767], [3.22, 3.019, 13.748], [7.446, 3.956, 10.787], [0.46, 4.619, 9.969], [7.976, 9.711, 15.833], [3.768, 4.393, 16.019], [1.756, 3.093, 11.681], [3.985, 4.706, 6.334], [0.997, 3.07, 19.061], [2.982, 2.236, 12.339], [5.349, 4.508, 5.409], [6.988, 3.467, 7.242], [8.816, 1.017, 10.898], [4.908, 9.725, 11.5], [10.188, 5.199, 8.647], [9.614, 4.097, 7.609], [2.852, 0.646, 12.647], [8.946, 6.193, 8.932], [3.477, 3.138, 6.573], [1.961, 5.792, 11.838], [4.702, 2.614, 8.655], [3.76, 2.93, 15.262], [0.684, 7.144, 14.872], [4.478, 3.357, 10.049], [4.295, 1.884, 7.27], [8.584, 1.756, 12.362], [2.595, 9.152, 6.225], [4.532, 5.652, 7.585], [8.241, 4.316, 5.276], [0.747, 9.041, 8.143], [3.211, 4.385, 9.979], [1.646, 7.388, 11.985], [7.731, 8.082, 10.799], [0.711, 7.586, 13.308], [8.18, 1.117, 6.238], [0.695, 7.567, 5.866], [9.844, 1.242, 8.247], [0.072, 10.287, 6.044], [0.232, 5.026, 5.395], [2.249, 10.128, 10.424], [2.716, 5.594, 5.809], [6.854, 4.629, 6.091], [5.634, 1.477, 6.458], [7.288, 1.22, 8.649], [8.471, 3.238, 9.739], [9.772, 1.103, 6.596], [8.466, 10.001, 14.26], [5.046, 8.304, 7.037], [3.22, 8.6, 8.767], [7.761, 5.51, 10.972], [7.734, 6.765, 9.895], [6.85, 6.189, 6.601], [1.76, 8.904, 9.441], [0.929, 5.877, 7.824], [10.278, 2.436, 5.798], [3.307, 9.866, 11.685], [7.044, 1.832, 7.153], [8.902, 10.112, 18.711], [2.944, 2.981, 22.711], [3.233, 6.312, 20.479], [1.696, 6.473, 24.297], [5.799, 4.728, 24.721], [0.925, 10.056, 18.587], [8.162, 9.67, 20.551], [0.549, 4.724, 24.724], [1.696, 2.976, 24.297], [4.015, 1.48, 21.12], [8.194, 2.975, 22.712], [2.781, 2.114, 16.24], [7.647, 3.079, 12.161], [9.608, 8.224, 23.193], [6.946, 2.976, 24.298], [5.987, 6.734, 12.782], [2.464, 3.027, 20.689], [0.551, 8.224, 24.718], [4.358, 8.228, 23.193], [5.473, 9.977, 22.908], [4.927, 6.473, 19.145], [5.96, 8.719, 16.073], [1.627, 5.002, 20.788], [0.551, 1.226, 24.72], [8.193, 6.479, 22.711], [3.656, 10.064, 19.208], [4.142, 4.532, 20.998], [7.626, 6.559, 18.901], [2.992, 4.729, 24.669], [2.2, 3.6, 17.552], [0.222, 6.472, 22.908], [1.386, 1.172, 20.569], [9.98, 0.041, 14.766], [2.89, 8.391, 12.291], [5.257, 8.544, 19.291], [4.196, 8.101, 20.979], [0.224, 2.976, 22.907], [2.942, 9.975, 22.71], [8.97, 3.072, 15.21], [9.608, 4.724, 23.194], [5.281, 2.323, 15.043], [5.726, 2.455, 17.742], [9.844, 9.73, 16.956], [6.286, 10.311, 19.828], [8.243, 1.229, 24.669], [1.695, 9.974, 24.295], [0.07, 6.4, 20.516], [9.648, 8.264, 21.051], [10.295, 1.198, 16.923], [9.609, 1.226, 23.194], [5.8, 1.226, 24.723], [6.944, 6.477, 24.296], [8.153, 3.238, 20.607], [2.993, 8.226, 24.668], [4.927, 1.264, 19.419], [2.992, 1.228, 24.663], [2.71, 5.455, 18.232], [8.24, 4.727, 24.666], [4.358, 4.727, 23.194], [5.531, 0.08, 16.869], [8.244, 8.226, 24.669], [8.192, 9.978, 22.712], [10.274, 1.451, 19.113], [5.472, 2.976, 22.909], [2.943, 6.476, 22.711], [5.801, 8.229, 24.72], [0.563, 3.904, 16.415], [0.22, 9.975, 22.908], [10.32, 5.746, 14.794], [4.36, 1.226, 23.192], [6.946, 9.976, 24.298], [5.472, 6.478, 22.906], [9.565, 6.44, 18.809], [6.847, 5.094, 17.721], [4.318, 8.263, 17.295], [1.678, 7.489, 19.914], [6.256, 2.667, 20.16], [9.323, 4.79, 16.091], [9.128, 1.209, 20.921], [8.829, 2.783, 18.836], [7.05, 7.976, 20.285], [6.475, 8.647, 12.319], [6.04, 5.486, 14.164], [8.335, 8.777, 13.294], [1.986, 9.79, 20.206], [5.838, 9.168, 14.2], [9.496, 4.703, 21.097], [6.509, 1.591, 16.308], [3.484, 2.726, 18.956], [6.911, 8.027, 17.745], [10.493, 8.144, 15.952], [3.605, 6.454, 16.718], [0.095, 1.954, 14.949], [7.011, 5.034, 20.25], [5.355, 6.69, 15.513], [5.58, 4.386, 19.099]]}, "structure_after_r2SCAN": {"cell_angstrom": [10.5, 10.5, 30.0], "elements": "Si O Si O Si O Si Si O O O Si O Si O O O Si O O O O Si O Si O O O O Si O O O O O O Si Si Si Si Si O O O O O Si O O O O O O O O O Si O O O Si Si O O O Si O Si O O Si Si O O Hf Hf O O Hf O Hf O O O O Hf Hf O Hf O Hf O O Hf O O O O O Hf O Hf O O O O Hf O O O O Hf O O Hf O O Hf Hf O O Hf O Hf Hf O Hf O O O Hf O O O Hf O O O O O O Hf Hf O O O O O O Te O O O Zr Te O Te O O Te O O O Zr Te O O Te", "tags": "010100001111110111111101100110010010111010000111100000100001010011010010121221122121122112221112211121211111221211112211122212121221221222121222111111111111111111111111", "positions_angstrom": [[3.743, 9.258, 7.374], [5.882, 4.089, 10.302], [0.996, 9.025, 6.532], [4.219, 2.403, 11.284], [5.669, 6.847, 7.54], [3.729, 0.395, 7.587], [1.188, 6.043, 6.213], [9.689, 3.949, 5.982], [9.924, 2.047, 12.953], [1.945, 6.773, 15.405], [7.676, 0.778, 13.353], [8.681, 1.654, 9.363], [1.113, 7.778, 10.441], [1.815, 4.511, 10.82], [6.398, 7.084, 8.965], [7.523, 5.501, 14.606], [3.136, 3.082, 13.658], [7.425, 3.98, 10.744], [0.442, 4.643, 9.975], [7.753, 9.711, 15.694], [3.614, 4.375, 15.964], [1.722, 3.072, 11.59], [3.985, 4.706, 6.334], [0.642, 3.003, 18.827], [2.952, 2.25, 12.275], [5.349, 4.508, 5.409], [6.988, 3.467, 7.242], [8.764, 0.997, 10.855], [4.838, 9.746, 11.352], [10.188, 5.199, 8.647], [9.614, 4.097, 7.609], [2.843, 0.666, 12.604], [8.946, 6.193, 8.932], [3.477, 3.138, 6.573], [1.988, 5.786, 11.836], [4.702, 2.614, 8.655], [3.626, 2.932, 15.179], [0.489, 7.088, 14.749], [4.469, 3.394, 10.023], [4.295, 1.884, 7.27], [8.481, 1.745, 12.292], [2.595, 9.152, 6.225], [4.532, 5.652, 7.585], [8.241, 4.316, 5.276], [0.747, 9.041, 8.143], [3.194, 4.408, 9.94], [1.63, 7.38, 11.949], [7.752, 8.118, 10.732], [0.629, 7.588, 13.212], [8.18, 1.117, 6.238], [0.695, 7.567, 5.866], [9.844, 1.242, 8.247], [0.072, 10.287, 6.044], [0.232, 5.026, 5.395], [2.178, 10.132, 10.402], [2.716, 5.594, 5.809], [6.854, 4.629, 6.091], [5.634, 1.477, 6.458], [7.288, 1.22, 8.649], [8.463, 3.248, 9.717], [9.772, 1.103, 6.596], [8.305, 9.973, 14.146], [5.046, 8.304, 7.037], [3.22, 8.6, 8.767], [7.76, 5.527, 10.968], [7.742, 6.775, 9.882], [6.85, 6.189, 6.601], [1.752, 8.89, 9.427], [0.929, 5.877, 7.824], [10.278, 2.436, 5.798], [3.257, 9.879, 11.64], [7.044, 1.832, 7.153], [8.578, 10.067, 18.529], [2.488, 2.88, 22.512], [2.825, 6.197, 20.224], [1.239, 6.372, 24.098], [5.342, 4.627, 24.522], [0.608, 9.942, 18.369], [7.784, 9.602, 20.342], [0.093, 4.623, 24.524], [1.24, 2.874, 24.098], [3.608, 1.379, 20.928], [7.737, 2.874, 22.512], [2.596, 2.1, 16.084], [7.564, 3.078, 12.102], [9.151, 8.122, 22.994], [6.489, 2.875, 24.099], [5.82, 6.728, 12.607], [2.066, 2.958, 20.498], [0.095, 8.123, 24.518], [3.902, 8.126, 22.994], [5.016, 9.876, 22.708], [4.519, 6.436, 18.8], [5.732, 8.721, 15.876], [1.203, 4.908, 20.583], [0.094, 1.125, 24.521], [7.736, 6.378, 22.512], [3.262, 9.977, 19.034], [3.7, 4.449, 20.808], [7.286, 6.472, 18.664], [2.536, 4.628, 24.47], [1.907, 3.56, 17.381], [-0.235, 6.371, 22.708], [0.988, 1.076, 20.36], [9.822, -0.015, 14.654], [2.85, 8.41, 12.271], [4.878, 8.463, 19.113], [3.798, 7.978, 20.756], [-0.233, 2.875, 22.708], [2.486, 9.874, 22.51], [8.764, 3.028, 15.032], [9.152, 4.623, 22.995], [5.168, 2.367, 14.953], [5.406, 2.392, 17.611], [9.624, 9.658, 16.819], [5.91, 10.235, 19.619], [7.786, 1.128, 24.47], [1.238, 9.873, 24.095], [-0.331, 6.31, 20.342], [9.219, 8.173, 20.846], [9.993, 1.166, 16.782], [9.152, 1.125, 22.994], [5.344, 1.125, 24.524], [6.488, 6.375, 24.097], [7.739, 3.147, 20.432], [2.536, 8.125, 24.469], [4.533, 1.18, 19.247], [2.536, 1.126, 24.463], [2.36, 5.395, 18.087], [7.783, 4.626, 24.467], [3.902, 4.626, 22.995], [5.305, 0.085, 16.649], [7.787, 8.125, 24.47], [7.736, 9.876, 22.513], [9.889, 1.408, 18.918], [5.016, 2.875, 22.71], [2.487, 6.375, 22.512], [5.345, 8.127, 24.521], [0.323, 3.879, 16.19], [-0.237, 9.874, 22.708], [10.093, 5.714, 14.563], [3.904, 1.125, 22.992], [6.49, 9.875, 24.099], [5.015, 6.377, 22.707], [9.213, 6.349, 18.614], [6.489, 4.975, 17.491], [4.072, 8.296, 17.083], [1.267, 7.403, 19.737], [5.839, 2.611, 19.981], [9.089, 4.762, 15.851], [8.715, 1.131, 20.735], [8.435, 2.711, 18.652], [6.67, 7.888, 20.024], [6.38, 8.635, 12.168], [5.781, 5.485, 13.978], [8.201, 8.735, 13.199], [1.601, 9.704, 20.025], [5.707, 9.191, 14.004], [9.068, 4.611, 20.895], [6.334, 1.589, 16.23], [3.119, 2.634, 18.782], [6.69, 7.918, 17.458], [10.235, 8.06, 15.809], [3.417, 6.421, 16.65], [-0.082, 1.905, 14.849], [6.618, 4.961, 20.012], [5.099, 6.697, 15.297], [5.246, 4.273, 18.829]]}, "run_times": ["melt and quench of 2 cells with the learned potential PET-MAD, 64 runs (168 atoms): 2,189 to 7,628 s each on 4 vCPUs (AMD EPYC, Intel Xeon).", "r²SCAN relaxation, 128 runs (168 atoms): 124 to 956 s each on 16 vCPUs (AMD EPYC, Intel Xeon).", "HSE06 single point, 3 runs (168 atoms): 392 to 545 s each on 16 vCPUs (AMD EPYC)."]}